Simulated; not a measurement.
{"formula": "Ba4SnBi", "space_group": "I4_1/amd", "property": "magnetic moments under pressure", "method": {"name": "r²SCAN, from cells of slightly less and more volume with the shape and atoms relaxed, at 0 K", "program": "dft", "known_error": "In our tests of r²SCAN on three strongly magnetic metals, the net moment's fall with pressure was within 12% of the measured one in two of them, but three times too small in YFe₂, and in 29 crystals whose d ln m/d ln V was 1 or more, another meta-GGA found no magnetic order in half, and typically differed by a factor of two in the rest."}, "notes": ["The values leave out spin–orbit coupling."], "caution": "The crystal's structure or ground state is in some doubt; see the notes after the results.", "structure": {"origin_choice": 2, "cell": {"a": 8.401, "c": 16.807}, "sites": [["Ba", "16f", 0.2441, 0, 0], ["Sn", "4a", 0, 0.75, 0.125], ["Bi", "4b", 0, 0.25, 0.375]], "relaxed_in": "r²SCAN", "starting_structure": "a calculated one from the Alexandria database"}, "values": {"log_moment_slope_with_log_volume": 0.17, "hydrostatic_bulk_modulus_GPa": 22.2}, "ground_state": {"method": "r²SCAN", "program": "dft", "energy_above_hull_meV_per_atom": 31, "magnetic_order": "ferromagnetic"}, "notes_on_the_results": {"notes": ["With 2% less and more volume (steps of 0.02 in ln V), and the shape and atoms relaxed, in the same magnetic order, the pressure changes by +0.46 and −0.43 GPa, which is a bulk modulus of 22.2 GPa. Each 1% of volume changes a by 0.34% and c by 0.33%.", "The integral of the spin density's size, which is 0.18 μB per atom, changes by −0.43% when squeezed and by +0.27% when stretched, so d ln m/d ln V is 0.17. The net moment changes by −0.005 and +0.003 μB per formula unit.", "The remaining notes are on the crystal's structure and ground state.", "DFT often gives a metal weak moments that the real one lacks, so this one's may not be real."]}, "run_times": {"this_property": ["r²SCAN relaxation in a fixed cell, 5 runs (12 atoms, 147 k-points, spin-polarised): from 18 s to 37 s (both of those: 2 steps) on 16 vCPUs (AMD EPYC), summing to 2.0 min."]}}